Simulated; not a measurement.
{"formula": "Na3LiCe2O6", "space_group": "C2/m", "property": "spin–orbit splittings at the band edges", "method": {"name": "r²SCAN with spin–orbit coupling", "program": "dft", "known_error": "In our tests on 11 semiconductors with no atom heavier than tellurium, r²SCAN's split-off energies were typically 5% under the measured ones (in Carrier and Wei, arXiv:cond-mat/0403409), while its gaps are usually too narrow, and its spin splittings have had only one test against measurement (Sakano et al., arXiv:1205.3005)."}, "notes": ["The bands, and so the gap, were made self-consistent with spin–orbit coupling, with no atom moved.", "The crystal has an inversion, which with time reversal keeps every level twofold, so no band's spins are split.", "Coordinates of k are in the reciprocal axes of the conventional cell.", "The remaining notes are on the crystal's structure and ground state.", "The gap in r²SCAN is typically 20 to 30% too narrow, by our tests."], "structure": {"cell": {"a": 5.924, "b": 10.239, "c": 5.782, "beta": 109.83}, "sites": [["Na", "2a", 0, 0, 0], ["Na", "4g", 0, 0.3456, 0], ["Li", "2d", 0, 0.5, 0.5], ["Ce", "4h", 0, 0.1674, 0.5], ["O", "4i", 0.222, 0, 0.7193], ["O", "8j", 0.2481, 0.3245, 0.7171]], "relaxed_in": "r²SCAN", "starting_structure": "a calculated one from the Alexandria database"}, "values": {"r²SCAN_gap_without_the_coupling_eV": 2.6, "r²SCAN_gap_with_the_coupling_eV": 2.52, "valence_top_at": "zone-boundary point k = (0, 0, 0.5)", "conduction_bottom_at": "zone-boundary point k = (0, 0, 0.5)", "valence_spin_splitting_meV": 0, "valence_spin_splitting_coefficient_α_eV_Å": 0, "conduction_spin_splitting_meV": 0, "conduction_spin_splitting_coefficient_α_eV_Å": 0}, "ground_state": {"method": "r²SCAN", "program": "dft", "energy_above_hull_meV_per_atom": 40, "magnetic_order": "none"}, "notes_on_the_results": {"notes": ["Without the coupling, the valence edge at the zone-boundary point k = (0, 0, 0.5) has three levels within 391 meV. With it, the second pair of levels there lies 298 meV lower than the first, and the third 523 meV lower. The closest fit to one threefold level has a split-off energy of 273 meV. That doesn't count as a value, since levels so far apart may be unrelated, and fit by chance.", "Without the coupling, the conduction edge isn't a threefold level that lies clear of the other bands, so it gets no split-off energy."]}, "run_times": {"this_property": ["r²SCAN+SOC single point with band energies (12 atoms, 4×4×4 k-mesh, with a search for the band edges over many further k-points): 12 s on 16 vCPUs (Intel Xeon)."]}}